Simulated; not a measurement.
{"formula": "Ca2AlNbO6", "space_group": "C2/m", "property": "refractive index and optical absorption", "method": {"name": "r²SCAN by independent particles, moved to HSE06's gap, without excitons, local fields, phonons or spin–orbit coupling", "program": "dft", "known_error": "In our tests on 54 crystals with direct gaps over 1.2 eV, it missed the refractive index measured below the gap by 3% on average, while Abbe numbers were about a quarter too high, and absorption near the edge was often only half the measured."}, "notes": ["The onsets share the error of HSE06's gap. In our tests on 35 oxides of early transition metals to which it gave over 4 eV, HSE06's gap was always wider than the measured one, mostly an edge of absorption, by 1.0 eV on average.", "Coordinates of k are in the reciprocal axes of the conventional cell.", "The remaining notes are on the crystal's structure and ground state.", "In a wide-gap oxide of Ti, V, Nb, Ta, Mo or W, the gap in r²SCAN is typically 0 to 15% below the measured edge of absorption, by our tests."], "values": {"refractive_index_at_long_wavelengths": 2.04, "electronic_permittivity": 4.14, "refractive_index_at_589_nm": 2.08, "refractive_index_at_589_nm_by_polarisation": {"along b": 2.07, "at 11° from a": 2.08, "at 24° from c": 2.09}, "birefringence_at_long_wavelengths": 0.019, "birefringence_at_589_nm": 0.019, "abbe_number": 30, "onset_of_direct_absorption_at_1_per_μm_eV": 5.18, "onset_above_band_gap_eV": 0.37, "onset_of_direct_absorption_at_10_per_μm_eV": 5.42, "direct_absorption_at_589_nm_per_μm": 0, "efficiency_of_an_ideal_solar_cell_0.5_μm_thick_by_direct_absorption_percent": 0.0}, "structure": {"cell": {"a": 9.301, "b": 5.403, "c": 5.41, "beta": 125.28}, "sites": [["Ca", "4i", 0.2513, 0, 0.7619], ["Al", "2a", 0, 0, 0], ["Nb", "2d", 0, 0.5, 0.5], ["O", "4i", 0.2454, 0, 0.3243], ["O", "8j", 0.0422, 0.2452, 0.7977]], "relaxed_in": "r²SCAN", "starting_structure": "a calculated one from the Alexandria database"}, "ground_state": {"method": "r²SCAN", "program": "dft", "energy_above_hull_meV_per_atom": 9, "magnetic_order": "none"}, "notes_on_the_results": {"notes": ["Every transition is moved up by 1.05 eV, which makes the least direct gap 4.90 eV, as in HSE06. The band gap in HSE06 is 4.80 eV, and without phonons nothing is absorbed between the two.", "The transition across r²SCAN's least direct gap, at a point near k = (0.34, 0, −0.01), is weak: its Kane energy 2|p|²/m is 0.02 eV, as a mean over polarisations. The first transition at that point whose mean Kane energy is 1 eV or more lies 1.08 eV higher.", "Some polarisation reaches 1 per μm at 5.08 eV, and at 5.26 eV all of them do, a spread of 0.17 eV. The first polarisation lies along b and the last at 20° from a, 90° apart.", "Up to 12 eV, the mean ε₂, smoothed by 0.1 eV, has peaks of 9.3 at 5.9 eV, 6.0 at 9.6 eV and 6.0 at 10.9 eV.", "The remaining notes are on the crystal's structure and ground state.", "The crystal lies 9 meV per atom above another structure of this formula, one from Alexandria in space group P2_1/c."]}, "run_times": {"this_property": ["HSE06 single point with band energies (10 atoms, 48 k-points, bands at 4 k-points): 11 s on 16 vCPUs (AMD EPYC).", "r²SCAN single point with independent-particle optics (10 atoms, 144 k-points, 72-point k-mesh for the optics, 78 bands, k·p interpolation between the k-points): 42 s on 4 vCPUs (AMD EPYC).", "r²SCAN single point with independent-particle optics (10 atoms, 144 k-points, 1 k-point for the optics, 32 empty bands): 13 s on 4 vCPUs (AMD EPYC).", "Together these used 6.6 vCPU-minutes."]}}